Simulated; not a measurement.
{"formula": "SrRuO3", "space_group": "P6_3/mmc", "property": "magnetic ordering temperature, exchange couplings and magnons", "method": {"name": "r²SCAN linear response, with a classical Monte Carlo", "program": "The DFT code and UppASD 6.0.2"}, "notes": ["These values belong to the calculated collinear order, which may well not be the real one, and another order would have others.", "The spins are turned slightly, with all the electrons free to relax, and the energy is mapped on E = −Σ J e·e over pairs of unit vectors, so a positive J favours parallel spins.", "The Curie–Weiss temperature is much rougher than an ordering temperature, and can have the wrong sign where couplings compete.", "A coupling's neighbours are the number of such pairs that an atom of its first site has, on average.", "An element's sites are numbered as they come in the structure.", "The remaining notes are on the crystal's structure and ground state.", "Without a U, r²SCAN can turn an insulating oxide or halide with moments into a metal.", "r²SCAN can give a metal moments that are too large, or that the real one lacks, and can choose the wrong order."], "caution": "Some of these results are doubtful; see the notes after them.", "structure": {"cell": {"a": 5.584, "c": 9.354}, "sites": [["Sr", "2a", 0, 0, 0], ["Sr", "2c", "1/3", "2/3", 0.25], ["Ru", "4f", "1/3", "2/3", 0.6188], ["O", "6g", 0.5, 0, 0], ["O", "6h", 0.8295, 0.659, 0.25]], "relaxed_in": "r²SCAN", "starting_structure": "a calculated one from the Open Quantum Materials Database"}, "values": {"neel_temperature_K": 293, "mean_field_temperature_K": 488, "curie_weiss_temperature_K": 284, "model_keeps_the_order": true, "magnon_bandwidth_meV": 372, "fastest_magnon_speed_km_per_s": 23, "slowest_magnon_speed_km_per_s": 17, "mean_spins_with_what_they_induce_μB": {"Ru": 1.4}, "chief_couplings": [{"pair": "Ru–Ru", "distance_Å": 2.45, "neighbours": 1, "spins": "opposed", "J_meV": -16.4}, {"pair": "Ru–Ru", "distance_Å": 3.92, "neighbours": 3, "spins": "parallel", "J_meV": 36.0}, {"pair": "Ru–Ru", "distance_Å": 5.68, "neighbours": 6, "spins": "opposed", "J_meV": -1.0}, {"pair": "Ru–Ru", "distance_Å": 6.82, "neighbours": 3, "spins": "parallel", "J_meV": -1.9}, {"pair": "Ru–Ru", "distance_Å": 7.83, "neighbours": 3, "spins": "parallel", "J_meV": 4.8}, {"pair": "Ru–Ru", "distance_Å": 9.35, "neighbours": 2, "spins": "parallel", "J_meV": -4.2}, {"pair": "Ru–Ru", "distance_Å": 10.89, "neighbours": 12, "spins": "parallel", "J_meV": -1.0}]}, "measured": ["Measured on SrRuO3 (perovskite, Pnma): Curie-Weiss temperature 161 K (magnetic susceptibility).", "Measured on SrRuO3 (Pnma): Curie-Weiss temperature 164 K (polycrystal, Curie-Weiss fit)."], "ground_state": {"method": "r²SCAN", "program": "dft", "energy_above_hull_meV_per_atom": 44, "magnetic_order": "antiferromagnetic"}, "notes_on_the_results": {"notes": ["An oxide or a halide without a gap is often a false metal, whose couplings can be far from the real crystal's.", "In this calculation it is a metal. The moment on O1 (0.18 μB) counts as induced, and not as a spin. Induced moments are by Hirshfeld's partitioning.", "All of one atom's couplings add up to: Ru +126 meV. In such a sum each counts as positive where it favours this order. The model fades them out between 12 and 24 Å, and each sum is of the faded ones, though the chief couplings are given whole. In the model, parallel spins lie 26 meV per spin above this order, with the structure held.", "In the model this order is stable against every small turn, so no spiral, canting or other order lies lower.", "The magnons are from linear spin-wave theory without anisotropy. The higher magnons would be broadened by the electrons' spin flips.", "The response is on a k-mesh of 486 points, with a smearing of 0.1 eV.", "A metal's distant couplings converge slowly. In our test on 142 metals of up to 16 atoms, by the force theorem, a k-mesh 1.5 times as fine, with the couplings faded out by 36 Å, changed the mean-field temperature by a median 1%. It changed those stiffnesses and magnon speeds that we would give as values by a median 3%, and one in ten by over 14%, and it reversed the order's stability against small turns in 9 of the metals.", "The remaining notes are on the crystal's structure and ground state.", "The crystal lies 44 meV per atom above another structure of this formula, one from the Materials Project in space group Pnma.", "The ground state leaves out spin–orbit coupling, which is strong on Ru, and can change or remove the moments, and with them the order and any gap."]}, "run_times": {"this_property": ["r²SCAN single point (20 atoms, 75 k-points, spin-polarised, light settings): 11 s on 4 vCPUs (AMD EPYC).", "r²SCAN single point with exchange couplings (20 atoms, 486 k-points, spin-polarised): 4.0 min on 16 vCPUs (Intel Xeon).", "UppASD, classical Heisenberg Monte Carlo temperature scan with the model's ground state and spin waves (4 spins and 1,854 couplings per cell, supercells of some thousands of spins): 7.3 min on 2 vCPUs (Intel Xeon).", "Together these used 79 vCPU-minutes."]}}